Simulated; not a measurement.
{"formula": "Zn2P2O7", "space_group": "C2/m", "property": "Seebeck coefficient against doping and temperature", "of": {"carriers": "electrons"}, "method": {"name": "Boltzmann equation at a constant relaxation time, on HSE06's bands with spin–orbit coupling, as our own script fitted them to its levels and r²SCAN's", "program": "The DFT code and BoltzTraP2 26.3.1"}, "notes": ["BoltzTraP2 interpolated the bands from 264 k-points that symmetry leaves distinct, and misses further points near the edges by about 1 meV.", "Each mass is that of one parabolic band with as many electrons and the same conductivity or Seebeck coefficient.", "The values without an axis are for grains of all orientations side by side. In so low a symmetry the axes are the conductivity's principal ones, which are found anew at each doping and temperature.", "While one sign of carrier conducts, the coefficient depends on how the relaxation time changes with energy, and not on its length. The second set of values has scattering in proportion to the density of states, which in doped crystals missed measurements by more, nearly always falling short, and sometimes had the wrong sign.", "The highest power factor is sought among the dopings of 10¹⁷ to 10²¹ per cm³ that give the coefficient the carriers' own sign, and leave the Fermi level within 0.5 eV of the gap.", "Doping only moves the Fermi level in the static crystal's bands, which is crude at 10²¹ per cm³. Phonon drag and polarons are left out, and whether the crystal can be so doped or so heated isn't calculated.", "The remaining notes are on the crystal's structure and ground state.", "A real form can lie above another if it is made at high pressure or temperature. DFT can also misrank two forms, as r²SCAN puts rutile above anatase, and hcp Co above bcc.", "The gap in r²SCAN is typically 20 to 30% too narrow, by our tests."], "caution": "Some of these results are doubtful; see the notes after them.", "structure": {"cell": {"a": 6.564, "b": 8.264, "c": 4.512, "beta": 104.86}, "sites": [["Zn", "4g", 0, 0.3094, 0], ["P", "4i", 0.2157, 0, 0.4071], ["O", "2c", 0, 0, 0.5], ["O", "4i", 0.382, 0, 0.7136], ["O", "8j", 0.2224, 0.153, 0.222]], "relaxed_in": "r²SCAN", "starting_structure": "a calculated one from the Materials Project"}, "values": {"net_doping_per_cm3": [1e+18, 1e+19, 1e+20, 1e+21], "seebeck_coefficient_microvolt_per_K": {"300 K": [-386, -196, -60, null], "600 K": [-475, -280, -111, null], "900 K": [-529, -332, -151, null]}, "seebeck_coefficient_with_scattering_by_density_of_states_microvolt_per_K": {"300 K": [-337, -155, -38, null], "600 K": [-427, -234, -76, null], "900 K": [-479, -284, -110, null]}, "seebeck_coefficient_by_axis_microvolt_per_K": {"best conducting": {"300 K": [-386, -197, -60, null], "600 K": [-476, -281, -112, null], "900 K": [-530, -333, -152, null]}, "second": {"300 K": [-386, -196, -60, null], "600 K": [-476, -280, -111, null], "900 K": [-529, -332, -151, null]}, "third": {"300 K": [-385, -196, -59, null], "600 K": [-474, -280, -110, null], "900 K": [-527, -331, -150, null]}}, "conductivity_over_relaxation_time_1e18_per_ohm_m_s": {"300 K": [0.064, 0.64, 6.2, null], "600 K": [0.063, 0.63, 6.1, null], "900 K": [0.061, 0.61, 6.0, null]}, "conductivity_over_relaxation_time_by_axis_1e18_per_ohm_m_s": {"best conducting": {"300 K": [0.068, 0.68, 6.5, null], "600 K": [0.067, 0.66, 6.4, null], "900 K": [0.065, 0.65, 6.3, null]}, "second": {"300 K": [0.067, 0.67, 6.4, null], "600 K": [0.066, 0.65, 6.3, null], "900 K": [0.064, 0.64, 6.2, null]}, "third": {"300 K": [0.058, 0.58, 5.5, null], "600 K": [0.057, 0.56, 5.4, null], "900 K": [0.055, 0.55, 5.3, null]}}, "fermi_level_above_the_conduction_band_bottom_eV": {"300 K": [-0.05, 0.02, 0.17, null], "600 K": [-0.16, -0.03, 0.16, null], "900 K": [-0.28, -0.1, 0.14, null]}, "conductivity_mass_in_electron_masses": {"300 K": [0.44, 0.44, 0.46, null], "600 K": [0.45, 0.45, 0.46, null], "900 K": [0.46, 0.46, 0.47, null]}, "seebeck_mass_in_electron_masses": {"300 K": [0.43, 0.43, 0.44, null], "600 K": [0.43, 0.43, 0.44, null], "900 K": [0.44, 0.44, 0.44, null]}, "highest_power_factor_over_relaxation_time_1e10_W_per_m_K2_s": {"300 K": 2.7, "600 K": 7.6, "900 K": 14}, "doping_at_that_power_factor_per_cm3": {"300 K": 3e+19, "600 K": 7e+19, "900 K": 1e+20}, "seebeck_coefficient_at_that_power_factor_microvolt_per_K": {"300 K": -131, "600 K": -132, "900 K": -136}, "gap_of_these_bands_eV": 5.93}, "ground_state": {"method": "r²SCAN", "program": "dft", "energy_above_hull_meV_per_atom": 10, "magnetic_order": "none"}, "notes_on_the_results": {"notes": ["The bands are r²SCAN's, corrected by a fit to HSE06's own levels at 57 k-points. Near the edges the fit misses a point that is left out of it by about 2 meV, on average.", "The bands have a gap of 5.93 eV, against a gap of 4.56 eV in r²SCAN with spin–orbit coupling.", "Within 0.3 eV of their bottom, the conduction bands have minima at Γ (one valley).", "A null Seebeck coefficient at one doping is where the Fermi level would lie over 0.5 eV beyond the gap, which wasn't calculated.", "The remaining notes are on the crystal's structure and ground state.", "The crystal lies 10 meV per atom above another structure of this formula, one from the Materials Project in space group Pbcm.", "Another structure of this formula, a measured one (COD 2310787) in space group C2/c, lies 7 meV per atom below the crystal."], "on_the_method": {"known_error": "In our only tests with gaps over 1 eV in r²SCAN, on three oxides and TiCoSb, whose gaps reach 2.2 eV, it fell short of all 14 measured coefficients, typically by a third."}}, "run_times": {"this_property": ["r²SCAN+SOC single point with band energies, 5 runs (11 atoms, 80 k-points): from 6 s (bands at 10 k-points) to 21 s (bands at 151 k-points) on 16 vCPUs (AMD EPYC), summing to 63 s.", "Gaussian-process model of a hybrid's correction to the bands, 3 runs: 1 s each on 4 vCPUs (Intel Xeon), summing to 3 s.", "HSE06+SOC single point with band energies, 2 runs (11 atoms, 45 k-points, light settings): 67 s (bands at 18 k-points) and 69 s (bands at 23 k-points) on 16 vCPUs (AMD EPYC).", "BoltzTraP2, band interpolation and Boltzmann transport (11 atoms, 6 bands, 264 irreducible k-points): 6 s on 4 vCPUs (Intel Xeon).", "BoltzTraP2, band interpolation and search for valleys (11 atoms, 6 bands, 264 irreducible k-points): 3 s on 4 vCPUs (Intel Xeon).", "Together these used 54 vCPU-minutes."]}}